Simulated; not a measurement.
{"formula": "MnCu2Zn8", "space_group": "P-1", "property": "magnetic ground state among collinear orders", "method": {"name": "r²SCAN", "program": "dft", "known_error": "On metals of V to Ni other than oxides and halides in our tests, it told rightly whether a magnet has a net moment or is an antiferromagnet in 82 of 96, made strong magnets' net moments 14% too large on average, and gave moments to 13 of 22 that have no magnetic order. Its competing phases and elements may have used any of our builds. Put on one zero, their energies agreed within 0.13 meV per atom in nine of ten, but about one magnetic run in fifty ended in another state."}, "notes": ["The moments are spins alone, and a site's is that within a sphere whose radius is about 0.4 of its atom's shortest bond.", "Plain r²SCAN's moments in the antiferromagnetic metals that we tested were about right where the measured ones are large, but 1 to 2 μB too high where those are about 2 μB or less. Plain r²SCAN also gives moments, small or large, to many metals that have no magnetic order."], "caution": "Some of these results are doubtful; see the notes after them.", "structure": {"cell": {"a": 4.55, "b": 4.671, "c": 7.068, "alpha": 96.09, "beta": 91.59, "gamma": 98.18}, "sites": [["Mn", "1a", 0, 0, 0], ["Cu", "2i", 0.3725, 0.1744, 0.7257], ["Zn", "2i", 0.0845, 0.5505, 0.1841], ["Zn", "2i", 0.1762, 0.0886, 0.3647], ["Zn", "2i", 0.2803, 0.6381, 0.5484], ["Zn", "2i", 0.4565, 0.7241, 0.9104]], "relaxed_in": "r²SCAN", "starting_structure": "a calculated one from the Alexandria database"}, "values": {"magnetic_order": "antiferromagnetic", "kind_of_order_is_decided_in_this_method": true, "net_moment_μB_per_formula_unit": 0.0, "site_moments_μB": {"Mn": [3.64, -3.64]}, "list_of_orders": [{"order": "the ground state's order (spins opposed in none of the Mn–Mn pairs at 4.60 Å, all at 4.64 Å and all at 7.04 Å)", "energy_meV_per_magnetic_atom": -16.6}, {"order": "parallel spins", "energy_meV_per_magnetic_atom": 0}, {"order": "spins opposed in all of the Mn–Mn pairs at 4.60 Å, none at 4.64 Å and none at 7.04 Å", "energy_meV_per_magnetic_atom": 12.8}, {"order": "spins opposed in all of the Mn–Mn pairs at 4.60 Å, all at 4.64 Å and all at 7.04 Å", "energy_meV_per_magnetic_atom": 17.6}]}, "ground_state": {"method": "r²SCAN", "program": "dft", "energy_above_hull_meV_per_atom": 61}, "notes_on_the_results": {"notes": ["By their coarse meshes of k-points, the list's energies can be several meV off.", "Spins are parallel out to 4.55 Å, and opposed in all of the Mn–Mn pairs at 4.67 Å and in all at 6.04 Å. The spins form alternating (0 1 −1) layers, 4.1 Å apart.", "This is the lowest state found from eight collinear starts. The list's distances and energies, per Mn, are from rougher runs with fewer k-points, on the structure relaxed from parallel spins. With the two compared states relaxed and with the full k-points, this state lies 18.5 meV per Mn below parallel spins. The list leaves out further states, from +27 up.", "By our own fit to the orders' energies, the couplings compete. So a non-collinear order, which this search leaves out, is likely to be lower."]}}